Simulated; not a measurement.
{"formula": "CsFeUN3", "space_group": "P2_1/m", "property": "altermagnetism and spin splitting", "method": {"name": "r²SCAN", "program": "dft", "known_error": "Its classing of a given order agreed with a second analysis for all 137 antiferromagnets in our tests, so it is as sure as the calculated order and structure."}, "notes": ["These values belong to the calculated collinear order, which may well not be the real one, and another order would have others.", "The values leave out spin–orbit coupling.", "The remaining notes are on the crystal's structure and ground state.", "A partly filled 5f shell has several states in r²SCAN, and a calculation can end in one that is up to 0.1 eV per atom above the lowest, with another gap and another ranking of the magnetic orders. In our tests against measurement, r²SCAN bound U₂N₃ too strongly, by 0.12 to 0.15 eV per atom, though it had UN's formation energy right.", "The moments on uranium are the spins alone, without the orbital moment, which opposes the spin and is usually as large or larger. The real moments on uranium, and their order, may be quite different, or they may vanish.", "r²SCAN puts the filled 5f levels of uranium too high and the empty ones too low, so the real gap may be much wider than r²SCAN's.", "The ground state's two gaps alone don't show whether spin–orbit coupling has inverted the bands.", "With spin–orbit coupling a gap in r²SCAN is usually too narrow, unless the bands are inverted, so it needn't be nearer the real one than the gap without.", "r²SCAN can choose the wrong magnetic order, or give one to a crystal that really has none."], "caution": "The crystal's structure or ground state is in some doubt; see the notes after the results.", "values": {"is_altermagnet": false, "largest_spin_moment_within_a_sphere_μB": 2.8}, "structure": {"cell": {"a": 8.315, "b": 3.536, "c": 8.503, "beta": 111.03}, "sites": [["Cs", "2e", 0.2193, 0.25, 0.244], ["Fe", "2e", 0.0746, 0.25, 0.6013], ["U", "2e", 0.667, 0.25, 0.1515], ["N", "2e", 0.1685, 0.25, 0.8433], ["N", "2e", 0.5072, 0.25, 0.8751], ["N", "2e", 0.8415, 0.25, 0.4331]], "relaxed_in": "r²SCAN", "starting_structure": "a calculated one from the Alexandria database"}, "ground_state": {"method": "r²SCAN", "program": "dft", "energy_above_hull_meV_per_atom": 22, "magnetic_order": "antiferromagnetic"}, "notes_on_the_results": {"notes": ["In the calculated order, spins are opposed in half of the Fe–Fe pairs at 2.47 Å and in half of the Fe–U pairs at 2.99 Å. The real crystal's pattern can be another.", "It isn't an altermagnet, since an inversion takes one spin's atoms to the other's, which makes the two spins' bands the same at every k-point. None of the orders that were searched is one.", "The remaining notes are on the crystal's structure and ground state.", "In its magnetic order, a distortion shifts atoms by up to 0.08 Å, which is averaged out in the structure that is given."]}}